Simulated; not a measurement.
{"material": "amorphous Si₉₄Ge₆ oxide", "family": "silicate glasses and oxynitrides", "design": {"base": "Si", "second": "Ge", "second_percent": 6, "third": null, "third_percent": 0, "fourth": null, "fourth_percent": 0, "nitrogen": 0}, "nominal_atomic_percent": {"Ge": 2.0, "O": 66.67, "Si": 31.33}, "method": "One cell of this glass, which learned potentials quenched from the melt and DFT then relaxed. One cell's values scatter about the glass's. Springs kept the hot anions from pairing. So fast a quench leaves more disorder than a real glass has, and the composition may really crystallise or unmix. VASP then calculated the cells in r²SCAN+rVV10 at one k-point, without spin. A cell counts as relaxed if no force is over 0.15 eV/Å. A learned potential proposes how the ions follow a strain or a field, and directions in which it slides are pinned. That can leave one cell's modulus a fifth too high. The moduli are Voigt's averages, an upper bound. Neighbours are counted within 1.32 times the cation's usual distance to its three nearest anions, and their means are over the cations. The mean bond length averages each kind of bond's median. The formation energy is from the elements' crystals and molecules, whose runs had their own cutoff and k-meshes, with no correction. The electrons' responses are plain r²SCAN's. The spectrum is of independent electrons on a finer mesh, with the empty bands raised by HSE06's shift. Tauc's line is fitted where α is 30,000 to 200,000 per cm, and no gap is given where it ends well below the cells' lowest transitions. The index is at 633 nm, from ε∞ in a finite field, with that spectrum's dispersion.", "check_against_measurements": {"summary": "Against measurements on dense films and bulk glasses of oxides and oxynitrides, this method's mean error, and its root-mean-square error in a change, were: density 1% low and 5% (45 cases); Young's modulus 18% low and 21% (29 cases); index 1% high and 3% (34 cases); dielectric constant κ 3% low and 37% (76 cases); Tauc gap 13% low and 23% (31 cases, and 1 with no value). Over amorphous materials of all sorts, they were 1% high and 2% for 50 bond lengths, and 1% high and 13% for 53 coordination numbers. No formation energy or thermal conductivity was compared.", "properties": {"density": {"bar": "met", "least_change_taken_as_resolved": "12%"}, "Young's modulus": {"bar": "missed, with an error in a change of 21% (23% among films), against a bar of 11% and 64% for predicting no change", "least_change_taken_as_resolved": "26%"}, "refractive index": {"bar": "missed, with an error in a change of 4.1% among films, against a bar of 3.5% and 19% for predicting no change", "least_change_taken_as_resolved": "7%"}, "dielectric constant κ": {"bar": "missed, with an error in a change of 37% (45% among films), against a bar of 15% and 90% for predicting no change", "least_change_taken_as_resolved": "57%"}, "Tauc gap": {"bar": "missed, with an error in a change of 23%, against a bar of 9% and 39% for predicting no change", "least_change_taken_as_resolved": "26%"}, "mean bond length": {"bar": "missed, with an error in a change of 2.7% among films, against a bar of 2% and 22% for predicting no change", "least_change_taken_as_resolved": "4%"}, "mean coordination number": {"bar": "missed, with an error in a change of 13% (15% among films), against a bar of 10% and 69% for predicting no change", "least_change_taken_as_resolved": "17%"}}}, "atoms_in_the_cell": {"Ge": 2, "O": 66, "Si": 31}, "density_g_per_cm3": 2.285, "youngs_modulus_gpa": 71.451, "mean_coordination": 4.03, "mean_bond_length_angstrom": 1.629, "formation_energy_ev_per_atom": -2.867, "bulk_modulus_gpa": 41.334, "shear_modulus_gpa": 29.479, "failures": [], "structure_from_the_learned_potential": {"cubic_cell_side_angstrom": 11.482, "positions_angstrom": {"Ge": [[3.72, 8.796, 1.755], [7.777, 2.201, 5.58]], "O": [[7.837, 9.002, 9.295], [9.271, 5.058, 11.198], [9.248, 0.561, 1.658], [7.638, 3.073, 7.272], [4.151, 1.385, 9.218], [9.577, 4.582, 8.591], [9.518, 7.591, 10.897], [3.22, 4.991, 6.168], [0.667, 5.712, 6.521], [1.189, 9.941, 3.292], [11.057, 1.495, 8.382], [4.678, 7.627, 0.953], [1.668, 2.891, 8.238], [7.982, 6.205, 4.238], [6.757, 1.293, 1.449], [4.961, 5.783, 10.657], [1.007, 10.267, 7.871], [2.59, 7.216, 7.317], [8.338, 5.548, 6.64], [7.966, 9.038, 5.128], [4.416, 10.389, 1.341], [3.314, 10.829, 10.415], [1.391, 4.275, 4.44], [8.665, 6.523, 1.796], [2.645, 3.193, 10.597], [4.779, 1.362, 3.159], [5.824, 3.61, 4.001], [8.825, 0.408, 8.833], [9.06, 1.152, 6.207], [6.116, 8.687, 7.346], [7.873, 1.375, 3.88], [2.424, 10.18, 5.523], [8.917, 10.09, 11.388], [11.167, 10.236, 1.204], [11.431, 8.068, 7.191], [1.439, 7.835, 5.006], [5.035, 3.482, 1.559], [6.161, 5.683, 2.38], [6.76, 8.104, 2.917], [5.271, 3.424, 10.033], [11.403, 3.161, 6.294], [3.734, 4.959, 3.467], [0.175, 4.163, 10.165], [1.433, 0.949, 6.534], [4.702, 5.45, 8.117], [3.458, 10.957, 7.683], [5.389, 8.233, 9.91], [2.019, 0.018, 1.192], [7.107, 6.913, 11.374], [8.376, 3.631, 4.776], [2.287, 5.233, 8.898], [9.98, 10.324, 6.997], [7.355, 10.843, 6.974], [7.441, 10.535, 2.762], [10.489, 9.335, 9.339], [5.633, 10.627, 9.135], [9.474, 2.637, 10.251], [3.464, 8.63, 3.475], [10.359, 5.181, 4.806], [3.561, 2.739, 4.965], [5.788, 9.871, 4.861], [7.064, 5.031, 8.994], [2.086, 8.916, 1.07], [6.018, 1.693, 5.671], [4.259, 1.402, 0.375], [10.64, 0.475, 10.82]], "Si": [[5.305, 1.89, 1.727], [0.182, 4.556, 5.496], [1.625, 3.897, 9.495], [2.061, 10.975, 6.876], [2.976, 4.253, 4.757], [9.983, 1.267, 9.568], [3.442, 11.325, 0.452], [9.171, 9.01, 10.212], [7.013, 9.415, 3.82], [2.143, 9.133, 4.333], [0.607, 2.108, 7.31], [1.19, 10.149, 1.691], [5.056, 2.262, 4.534], [6.277, 9.144, 8.911], [7.413, 6.626, 2.822], [6.78, 9.583, 6.157], [8.762, 5.131, 5.133], [7.859, 0.612, 2.517], [8.117, 4.487, 7.845], [8.648, 6.479, 0.182], [11.07, 9.496, 7.846], [9.976, 11.123, 0.556], [5.516, 4.917, 9.411], [4.059, 2.46, 10.384], [5.177, 4.519, 2.839], [10.012, 4.153, 10.075], [3.186, 5.717, 7.618], [5.544, 7.192, 11.135], [1.155, 7.249, 6.505], [8.829, 11.448, 7.251], [4.162, 11.266, 9.075]]}}, "structure_relaxed_by_dft": {"cubic_cell_side_angstrom": 11.461, "positions_angstrom": {"Ge": [[3.716, 8.772, 1.759], [7.761, 2.204, 5.569]], "O": [[7.828, 8.974, 9.265], [9.253, 5.049, 11.188], [9.243, 0.569, 1.658], [7.63, 3.075, 7.258], [4.138, 1.38, 9.197], [9.575, 4.578, 8.576], [9.505, 7.582, 10.883], [3.223, 4.991, 6.157], [0.668, 5.692, 6.529], [1.185, 9.902, 3.283], [11.035, 1.491, 8.363], [4.669, 7.598, 0.958], [1.665, 2.897, 8.222], [7.942, 6.21, 4.242], [6.748, 1.298, 1.434], [4.952, 5.754, 10.649], [1.006, 10.257, 7.862], [2.589, 7.213, 7.31], [8.322, 5.557, 6.635], [7.937, 9.025, 5.108], [4.424, 10.364, 1.341], [3.315, 10.796, 10.393], [1.383, 4.275, 4.433], [8.652, 6.529, 1.806], [2.645, 3.181, 10.583], [4.762, 1.346, 3.146], [5.812, 3.587, 3.977], [8.8, 0.405, 8.819], [9.048, 1.155, 6.194], [6.094, 8.666, 7.323], [7.851, 1.378, 3.873], [2.412, 10.151, 5.514], [8.887, 10.081, 11.365], [11.143, 10.205, 1.195], [11.404, 8.053, 7.182], [1.433, 7.8, 4.996], [5.013, 3.473, 1.546], [6.156, 5.667, 2.364], [6.722, 8.099, 2.901], [5.281, 3.403, 10.016], [11.367, 3.156, 6.28], [3.731, 4.962, 3.462], [0.179, 4.154, 10.159], [1.44, 0.953, 6.517], [4.707, 5.438, 8.106], [3.462, 10.925, 7.664], [5.379, 8.205, 9.89], [2.021, 0.013, 1.194], [7.095, 6.897, 11.357], [8.36, 3.637, 4.763], [2.293, 5.231, 8.89], [9.956, 10.303, 6.984], [7.334, 10.826, 6.958], [7.425, 10.523, 2.743], [10.474, 9.332, 9.331], [5.637, 10.607, 9.12], [9.45, 2.632, 10.231], [3.467, 8.606, 3.481], [10.335, 5.196, 4.801], [3.547, 2.738, 4.951], [5.762, 9.881, 4.841], [7.069, 5.027, 8.993], [2.088, 8.89, 1.058], [6.002, 1.684, 5.668], [4.257, 1.39, 0.372], [10.629, 0.471, 10.795]], "Si": [[5.292, 1.885, 1.719], [0.173, 4.552, 5.489], [1.629, 3.896, 9.487], [2.062, 10.954, 6.862], [2.97, 4.254, 4.747], [9.963, 1.262, 9.549], [3.443, 11.293, 0.451], [9.152, 8.997, 10.192], [6.984, 9.412, 3.8], [2.138, 9.1, 4.328], [0.607, 2.107, 7.292], [1.187, 10.12, 1.684], [5.039, 2.246, 4.526], [6.265, 9.119, 8.891], [7.388, 6.626, 2.819], [6.75, 9.573, 6.137], [8.738, 5.14, 5.126], [7.848, 0.621, 2.506], [8.111, 4.487, 7.838], [8.634, 6.471, 0.19], [11.051, 9.483, 7.836], [9.959, 11.103, 0.554], [5.519, 4.899, 9.399], [4.06, 2.45, 10.367], [5.164, 4.511, 2.824], [9.998, 4.147, 10.065], [3.191, 5.715, 7.609], [5.531, 7.167, 11.118], [1.151, 7.232, 6.502], [8.808, 11.429, 7.236], [4.163, 11.24, 9.055]]}}, "run_times": ["melt and quench on the learned potential PET-MAD-S 1.6 (with VASP's single points, to correct its pressure), 4 runs (99 atoms): 4,880 to 6,709 s each on 4 vCPUs (AMD EPYC).", "r²SCAN+rVV10 relaxation in VASP, 6 runs (99 atoms): 425 to 861 s each on 16 vCPUs (AMD EPYC, Intel Xeon).", "r²SCAN response to a field in VASP, 4 runs (99 atoms): 891 to 2,569 s each on 16 vCPUs (AMD EPYC, Intel Xeon).", "r²SCAN response to a field in VASP (again, by damped steps, as the Born charges had missed their sum rule), 3 runs (99 atoms): 1,258 to 3,330 s each on 16 vCPUs (AMD EPYC, Intel Xeon).", "r²SCAN+rVV10 force constants in VASP, 4 runs (99 atoms): 1,137 to 1,455 s each on 16 vCPUs (AMD EPYC).", "r²SCAN+rVV10 elastic constants in VASP, 6 runs (99 atoms): 1,456 to 2,765 s each on 16 vCPUs (AMD EPYC, Intel Xeon).", "HSE06 levels in VASP, 4 runs (99 atoms): 141 to 207 s each on 16 vCPUs (AMD EPYC, Intel Xeon).", "r²SCAN optical spectrum in VASP, 4 runs (99 atoms): 385 to 886 s each on 16 vCPUs (AMD EPYC, Intel Xeon).", "melt and quench on the learned potential PET-MAD-S 1.6, 2 runs (99 atoms): 3,041 to 4,512 s each on 4 vCPUs (Intel Xeon)."]}